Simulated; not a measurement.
{"formula": "NiIr4Ga5", "space_group": "P4/mmm", "property": "relaxed structure and formation energy", "method": {"name": "r²SCAN", "program": "our DFT code", "known_error": "On alloys and other crystals with few anions or none in our tests, it missed measured formation enthalpies by 0.05 eV per atom and volumes by 1.5% on average. Its competing phases and elements may have used any of our builds. Put on one zero, their energies agreed within 0.13 meV per atom in nine of ten, but about one magnetic run in fifty ended in another state."}, "notes": ["A learned potential took the relaxation's first steps, and DFT finished it. No distortion of lower symmetry was looked for, except any that an order of spins or orbitals brings, so the crystal may be unstable against one.", "The values with spin–orbit coupling rest on a further run, with no atom moved. All the others leave it out. In our tests on six compounds, our DFT code and VASP differed by 0.01 eV per atom on average in the coupling's effect on the formation energy.", "The hull is built from a list of measured and predicted phases of these elements, in the same method. Most of those were relaxed by a learned potential and then loosely by DFT, which in a few left the potential's cell as it was.", "In our tests the cohesive energies of 22 transition metals missed by 0.4 eV per atom on average, and a compound carries its elements' errors in proportion.", "The states at the Fermi level are averaged over about 0.1 eV.", "A label such as Ir1 counts that element's sites, in the structure's order.", "The formation energy is relative to ferromagnetic fcc Ni, fcc Ir and α-Ga.", "Our list of phases has no other structure of this formula, so none was compared."], "values": {"formation_energy_eV_per_atom": -0.414, "energy_above_hull_meV_per_atom": 26, "cohesive_energy_eV_per_atom": 5.15, "band_gap_eV": 0.0, "states_at_fermi_level_per_eV_per_atom": 0.35, "unenhanced_sommerfeld_coefficient_mJ_per_K2_per_mol_of_atoms": 0.83, "density_g_per_cm3": 14.49, "volume_Å3_per_atom": 13.48, "magnetic_order": "none", "formation_energy_with_spin_orbit_eV_per_atom": -0.391, "band_gap_with_spin_orbit_eV": 0.0, "states_at_fermi_level_with_spin_orbit_per_eV_per_atom": 0.34, "dimensions_of_bonding": 3, "is_polar": false, "nearest_neighbours_Å": {"Ni–Ga": 2.51, "Ir–Ga": 2.6}, "neighbours": {"Ni": "8 Ga at 2.51 Å and 2 Ir at 2.94 Å", "Ir1": "8 Ga (4 at 2.60 and 4 at 2.64 Å), 1 Ni at 2.94 Å and 5 Ir (4 at 2.99 and 1 at 3.08 Å)", "Ir2": "8 Ga (4 at 2.61 and 4 at 2.63 Å) and 6 Ir (4 at 2.99, 1 at 3.07 and 1 at 3.08 Å)", "Ga1": "8 Ir at 2.61 Å and 4 Ga at 2.99 Å", "Ga2": "4 Ni at 2.51 Å, 4 Ir at 2.64 Å and 5 Ga (1 at 2.71 and 4 at 2.99 Å)", "Ga3": "8 Ir (4 at 2.60 and 4 at 2.63 Å) and 4 Ga at 2.99 Å"}, "shortest_distances_of_other_pairs_Å": {"Ni–Ni": 2.99}, "lowest_mixture_of_other_formulas": [{"formula": "IrGa", "space_group": "C2/m", "share_of_atoms": 0.68, "formation_energy_eV_per_atom": -0.441, "structure_is_by_analogy": true}, {"formula": "Ir3Ga5", "space_group": "P-4n2", "share_of_atoms": 0.16, "formation_energy_eV_per_atom": -0.517, "structure_is_from": "the Materials Project"}, {"formula": "Ni5Ga3", "space_group": "Cmmm", "share_of_atoms": 0.16, "formation_energy_eV_per_atom": -0.359, "structure_is_from": "the Materials Project"}], "energy_above_that_mixture_meV_per_atom": 26}, "structure": {"cell": {"a": 2.987, "c": 15.108}, "sites": [["Ni", "1a", 0, 0, 0], ["Ir", "2g", 0, 0, 0.1945], ["Ir", "2g", 0, 0, 0.3986], ["Ga", "1d", 0.5, 0.5, 0.5], ["Ga", "2h", 0.5, 0.5, 0.0896], ["Ga", "2h", 0.5, 0.5, 0.2953]], "relaxed_in": "r²SCAN", "before_relaxation": {"source": "a calculated one from the Alexandria database", "space_group": "P4/mmm", "cell": {"a": 2.982, "c": 15.709}, "sites": [["Ni", "1a", 0, 0, 0], ["Ir", "2g", 0, 0, 0.1927], ["Ir", "2g", 0, 0, 0.3973], ["Ga", "1d", 0.5, 0.5, 0.5], ["Ga", "2h", 0.5, 0.5, 0.0908], ["Ga", "2h", 0.5, 0.5, 0.2955]]}}, "notes_on_the_results": {"notes": ["The IrGa in the mixture lies 11 meV per atom below a measured form, which is in space group Pm-3m (COD 1523837).", "The relaxed crystal is itself among the listed phases, one from Alexandria.", "No lower state came from starting with parallel or opposed spins."]}, "run_times": {"relaxation_and_ground_state": ["The learned potential PET-OMat, first guess at the structure, which DFT may not use (10 atoms): 10 s on 4 vCPUs (AMD EPYC).", "Our DFT code, r²SCAN single point, 6 runs (10 atoms): from 9 s (288 k-points, light settings) to 18 s (288 k-points, spin-polarised, light settings) on 4 vCPUs, summing to 88 s.", "Our DFT code, r²SCAN single point, 4 runs (20 atoms, 144 k-points, spin-polarised, light settings): 9 to 15 s each on 16 vCPUs (AMD EPYC), summing to 47 s.", "Our DFT code, r²SCAN relaxation, 2 runs (10 atoms): 9 s (324 k-points, 7 steps) and 17 s (676 k-points, 8 steps) on 16 vCPUs (AMD EPYC).", "Our DFT code, r²SCAN single point with band energies (10 atoms, 324 k-points, bands at 169 k-points): 12 s on 16 vCPUs (AMD EPYC).", "Our DFT code, r²SCAN single point with density of states (10 atoms, 162 k-points, 1,296-point k-mesh for the density of states): 19 s on 4 vCPUs (AMD EPYC).", "Our DFT code, r²SCAN+SOC single point with density of states (10 atoms, 162 k-points, 1,296-point k-mesh for the density of states): 24 s on 16 vCPUs (AMD EPYC).", "Together these used 37 vCPU-minutes."]}}